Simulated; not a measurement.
{"formula": "K4TlPu3O12", "space_group": "I4/m", "property": "electric field gradients and quadrupole couplings", "method": {"name": "r²SCAN+U (U = 1 eV on Pu)", "program": "dft", "known_error": "In our tests on 74 crystals, none a known magnet or with a U, 83 quadrupole couplings lay typically 10% from the measured ones, but small ones can be far off, and in four salts with nearly degenerate d orbitals Fe's Mössbauer splittings were mostly 1.6 to 3 times too large."}, "notes": ["The gradients are for atoms at rest. Vzz is the tensor's principal value of largest size. A coupling is the size of eQVzz/h, for the isotope's tabulated quadrupole moment Q (Stone, IAEA, INDC(NDS)-0833, 2021). A site's number counts its element's sites in the structure's order.", "Spin–orbit coupling is left out, which can move the gradients at and beside Tl and Pu. In our tests it moved some heavy elements' by next to nothing, and Bi's in Bi₂Se₃ by over half.", "We haven't compared a gradient at Tl with measurement, so the known error doesn't cover it.", "The gradients are those of the magnetic state, whose order, uneven filling of the orbitals or slight distortion can give a site a gradient or an asymmetry that the structure's symmetry forbids. Where it makes a site's atoms differ, the largest is given. An NQR line leaves out the hyperfine field of that order, which would split it.", "The remaining notes are on the crystal's structure and ground state.", "With spin–orbit coupling a gap in r²SCAN+U is usually too narrow, so it needn't be nearer the real one than the gap without.", "r²SCAN+U can choose the wrong magnetic order, or give one to a crystal that really has none.", "With a U, an order of the f orbitals can distort a crystal far more than it really does."], "caution": "Some of these results are doubtful; see the notes after them.", "structure": {"cell": {"a": 8.638, "c": 8.774}, "sites": [["K", "8f", 0.25, 0.25, 0.25], ["Tl", "2a", 0, 0, 0], ["Pu", "2b", 0, 0, 0.5], ["Pu", "4c", 0, 0.5, 0], ["O", "4d", 0, 0.5, 0.25], ["O", "4e", 0, 0, 0.2887], ["O", "8h", 0.0418, 0.2927, 0], ["O", "8h", 0.2593, 0.5402, 0]], "relaxed_in": "r²SCAN+U (U = 1 eV on Pu)", "starting_structure": "a calculated one from the Alexandria database"}, "values": {"sites": {"K": {"Vzz_1e21_V_per_m2": 2.2, "asymmetry": 0.55, "Vzz_axis": "at 87° to its shortest bond (to O)", "isotope": "39K", "quadrupole_coupling_size_MHz": 3.21, "highest_NQR_line_MHz": 1.68}, "Tl": {"Vzz_1e21_V_per_m2": -2.78, "asymmetry": 0.0}, "Pu1": {"Vzz_1e21_V_per_m2": null}, "Pu2": {"Vzz_1e21_V_per_m2": null}, "O1": {"Vzz_1e21_V_per_m2": 3.94, "asymmetry": 0.0, "isotope": "17O", "quadrupole_coupling_size_MHz": 2.44, "highest_NQR_line_MHz": 0.732}, "O2": {"Vzz_1e21_V_per_m2": 6.44, "asymmetry": 0.0, "isotope": "17O", "quadrupole_coupling_size_MHz": 3.99, "highest_NQR_line_MHz": 1.2}, "O3": {"Vzz_1e21_V_per_m2": 5.35, "asymmetry": 0.15, "isotope": "17O", "quadrupole_coupling_size_MHz": 3.31, "highest_NQR_line_MHz": 0.989}, "O4": {"Vzz_1e21_V_per_m2": 5.02, "asymmetry": 0.08, "isotope": "17O", "quadrupole_coupling_size_MHz": 3.11, "highest_NQR_line_MHz": 0.931}}}, "ground_state": {"method": "r²SCAN+U", "program": "dft", "energy_above_hull_meV_per_atom": 62, "magnetic_order": "ferromagnetic"}, "notes_on_the_results": {"notes": ["In 10²¹ V/m², Vzz comes out as +88.8 (asymmetry 0.00) at Pu1 and +92.0 (asymmetry 0.23) at Pu2. That isn't given as a value, since the f shell may be partly filled, and this calculation can't be relied on for which of its orbitals are filled.", "The remaining notes are on the crystal's structure and ground state.", "The crystal's relaxation began in space group Im-3m with 20 atoms in the primitive cell, and didn't keep that symmetry.", "The ground state's moments on plutonium are the spins alone, without the orbital moments that spin–orbit coupling brings. The real moments on plutonium, and their order, may be quite different, or they may vanish.", "The electrons with a U may settle in several states, and this is the lowest that a search found in this cell."]}, "run_times": {"this_property": ["r²SCAN+U single point with electric field gradients (20 atoms, 5×5×5 k-mesh, spin-polarised): 95 s on 16 vCPUs (Intel Xeon)."]}}